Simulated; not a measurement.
{"formula": "C24H20Mn3N10O10", "space_group": "P-1", "property": "magnetic ground state among collinear orders", "method": {"name": "r²SCAN+rVV10", "program": "dft", "known_error": "On insulators without a U in our tests, it told rightly whether a magnet has a net moment or is an antiferromagnet in 124 of 135, missed measured ordered moments by 0.4 μB on average, and gave an order to 9 of 22 that really have none. Its competing phases and elements may have used any of our builds. Put on one zero, their energies agreed within 0.13 meV per atom in nine of ten, but about one magnetic run in fifty ended in another state."}, "notes": ["The moments are spins alone, and a site's is that within a sphere whose radius is about 0.4 of its atom's shortest bond.", "A label such as Mn1 counts that element's sites, in the structure's order.", "r²SCAN makes azides too stable beside N₂. So an azide can seem stable though the real one would release energy by giving off N₂.", "Without a U, the gap in r²SCAN+rVV10 of a compound with moments on an open d shell can be several times too narrow."], "caution": "Some of these results are doubtful; see the notes after them.", "structure": {"cell": {"a": 6.427, "b": 10.026, "c": 11.469, "alpha": 72.08, "beta": 75.03, "gamma": 86.02}, "sites": [["Mn", "1a", 0, 0, 0], ["Mn", "2i", 0.2694, 0.1637, 0.1801], ["C", "2i", 0.0095, 0.4918, 0.6664], ["C", "2i", 0.0179, 0.3827, 0.305], ["C", "2i", 0.0814, 0.6293, 0.2416], ["C", "2i", 0.1455, 0.0212, 0.7032], ["C", "2i", 0.194, 0.6209, 0.123], ["C", "2i", 0.2122, 0.4906, 0.1021], ["C", "2i", 0.2771, 0.084, 0.467], ["C", "2i", 0.2709, 0.1138, 0.5786], ["C", "2i", 0.3037, 0.7465, 0.0222], ["C", "2i", 0.3786, 0.2337, 0.5706], ["C", "2i", 0.4858, 0.2793, 0.346], ["C", "2i", 0.4873, 0.3172, 0.4522], ["O", "2i", 0.0289, 0.9272, 0.7008], ["O", "2i", 0.1643, 0.0463, 0.8017], ["O", "2i", 0.2639, 0.8655, 0.0403], ["O", "2i", 0.3945, 0.952, 0.2088], ["O", "2i", 0.434, 0.7274, 0.9265], ["N", "2i", 0.1286, 0.3732, 0.1915], ["N", "2i", 0.1844, 0.1756, 0.0046], ["N", "2i", 0.2763, 0.2641, 0.9111], ["N", "2i", 0.3665, 0.35, 0.8228], ["N", "2i", 0.3806, 0.165, 0.3528], ["H", "2i", 0.0479, 0.7151, 0.6257], ["H", "2i", 0.0669, 0.7297, 0.2599], ["H", "2i", 0.1005, 0.4891, 0.5734], ["H", "2i", 0.1944, -0.0077, 0.4693], ["H", "2i", 0.3012, 0.4804, 0.0112], ["H", "2i", 0.3648, 0.9129, 0.146], ["H", "2i", 0.3755, 0.2609, 0.6555], ["H", "2i", 0.429, 0.5878, 0.5594], ["H", "2i", 0.4329, 0.6574, 0.7482], ["H", "2i", 0.449, 0.0486, 0.804]], "relaxed_in": "r²SCAN+rVV10", "starting_structure": "a measured one from the Crystallography Open Database"}, "values": {"magnetic_order": "ferrimagnetic", "kind_of_order_is_decided_in_this_method": false, "net_moment_μB_per_formula_unit": 5.0, "magnetisation_T": 0.086, "site_moments_μB": {"Mn1": -4.16, "Mn2": 4.13}, "list_of_orders": [{"order": "the ground state's order (spins opposed in all of the Mn1–Mn2 pairs at 3.78 Å, all at 5.00 Å, none of the Mn2–Mn2 pairs at 7.09 Å and none at 7.12 Å)", "energy_meV_per_magnetic_atom": -6.1}, {"order": "spins opposed in all of the Mn1–Mn2 pairs at 3.78 Å, all at 5.00 Å, all of the Mn2–Mn2 pairs at 7.09 Å and none at 7.12 Å", "energy_meV_per_magnetic_atom": -6.0}, {"order": "spins opposed in all of the Mn1–Mn2 pairs at 3.78 Å, all at 5.00 Å, none of the Mn2–Mn2 pairs at 7.09 Å and all at 7.12 Å", "energy_meV_per_magnetic_atom": -6.0}, {"order": "parallel spins", "energy_meV_per_magnetic_atom": 0}]}, "ground_state": {"method": "r²SCAN+rVV10", "program": "dft", "energy_above_hull_meV_per_atom": 233}, "notes_on_the_results": {"notes": ["By their coarse meshes of k-points, the list's energies can be several meV off.", "Its volume ends 8% smaller than in the measured structure from which it began.", "The magnetic order is undecided, since the lowest states are too close to rank with confidence. One of them has opposed spins and no net moment, and the values are for another. Spins are opposed in all of the Mn1–Mn2 pairs at 3.78 Å and in all at 5.00 Å.", "This is the lowest state found from 17 collinear starts. The list's distances and energies, per Mn, are from rougher runs with fewer k-points, on the structure relaxed from parallel spins. With the full k-points, and relaxed only where that promised a gain, this state lies 6.1 meV per Mn below parallel spins. Relaxing this order promised next to no gain, so its structure is the one to which the parallel start relaxed. The list leaves out further states, from −5.9 up."]}}